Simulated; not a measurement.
{"formula": "Sr2Pd2In", "space_group": "C2/c", "property": "surface energy and work function", "of": {"face": "(1 1 -1)", "termination": "In, with Sr at 0.11 Å beneath it as cut"}, "method": {"name": "r²SCAN on a slab", "program": "dft", "known_error": "In our r²SCAN tests, work functions were 0.2 eV too low on average and up to 0.7 (37 faces of 16 crystals), and five elements' mean surface energies within 21% of measurement; compounds' are untested."}, "notes": ["The surface stress is rough: in our test on one face of a metal, it went from 0.8 to 1.9 N/m with the mesh and the thickness.", "The cut breaks 14.4 Sr–In (3.58 to 3.64 Å), 10.8 Sr–Pd (3.22 to 3.31 Å), 9.0 Sr–Sr (3.85 to 3.87 Å), 3.6 Pd–In (2.75 Å) and 1.8 Pd–Pd (3.24 Å) bonds per nm², for the two new faces together.", "The slab is bare and stoichiometric. A learned potential (PET-OMat) chose its cut and starting positions, from which r²SCAN relaxed it. A reconstruction may have been missed, and no other thickness was tried."], "caution": "The crystal's structure or ground state is in some doubt; see the notes after the results.", "values": {"surface_energy_J_per_m2": 0.77, "work_function_eV": 2.94, "tensile_surface_stress_averaged_over_directions_N_per_m": 0.8, "outer_atoms_move_out_from_slab_middle_A": {"In": -0.12}}, "structure": {"cell": {"a": 10.469, "b": 6.052, "c": 8.35, "beta": 103.7}, "sites": [["Sr", "8f", 0.1484, 0.1409, 0.1474], ["Pd", "8f", 0.1338, 0.3634, 0.503], ["In", "4e", 0, 0.6332, 0.25]], "relaxed_in": "r²SCAN", "starting_structure": "a measured one from the Crystallography Open Database", "slab": {"atoms": 30, "thickness_A": 13.9, "surface_cell": {"a": 6.05, "b": 9.25, "gamma": 81.9}}}, "ground_state": {"method": "r²SCAN", "program": "dft", "energy_above_hull_meV_per_atom": 0, "magnetic_order": "none"}, "notes_on_the_results": {"notes": ["The remaining notes are on the crystal's structure and ground state.", "Learned potentials relaxed some other structures of this formula and put them higher, and DFT didn't calculate them, so one may still be lower."]}, "run_times": {"this_property": ["The learned potential PET-OMat, first guess at the structure, which DFT may not use (10 atoms): 15 s on 4 vCPUs (AMD EPYC).", "The learned potential PET-OMat, screening and relaxations of candidate slabs, 3 runs (at most 112 atoms): from 33 s (1 face) to 2.2 min (15 faces) on 16 vCPUs (Intel Xeon), summing to 3.9 min.", "r²SCAN relaxation in a fixed cell, 5 runs (cell with vacuum): from 37 s (30 atoms, 24 k-points, 4 steps) to 1.8 min (40 atoms, 24 k-points, 4 steps) on 16 vCPUs (AMD EPYC), summing to 6.0 min.", "r²SCAN single point, 10 runs: from 20 s (10 atoms, 648 k-points) to 2.4 min (40 atoms, 54 k-points, cell with vacuum) on 16 vCPUs (AMD EPYC), summing to 12 min.", "Together these used 5.8 vCPU-hours.", "These runs were for 5 cuts of its faces together."]}}